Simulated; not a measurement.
{"material": "Hf0.5Zr0.5O2 with Ca on 6.25% of the cation sites and compensating vacancies on 3.12% of the O sites, stress-free", "series": ["Hf0.5Zr0.5O2 with 2 X on cation sites and 2 anion vacancies, in a cell of 32 formula units, stress-free: the element X changes", "Hf0.5Zr0.5O2 with n Ca on cation sites and n anion vacancies, in a cell of 32 formula units, stress-free: the number n changes", "Fluorite oxides with 2 Ca on cation sites and 2 anion vacancies, in a cell of 32 formula units, stress-free: the host changes"], "method": "Plane-wave PAW DFT in our DFT code, with static nuclei, in a neutral periodic cell of 32 formula units, Hf15Zr15Ca2O62. Structures were searched with the learned potential PET-MAD, which also proposed the steps, and relaxed on r²SCAN+rVV10's forces at the k-point (¼, ¼, ¼). Values in r²SCAN, PBEsol and LDA are each relaxed again in that functional, on its own lattice, and HSE06's are single points on the r²SCAN+rVV10 structures. Energies, gaps and charges are taken on four k-points that include Γ, after a search for lower electronic states, which also tries spin in the main method, and in the others if the gap is narrow. A gap is between the last filled and the first empty level there, a defect's included. The smooth cutoff is centred at 570 eV, or 510 eV in HSE06. The cell's edges are free and its angles held, but for the monoclinic phase's own. The polar phase's long axis is a, its polar and spacer layers alternate along b, and its polar axis is c. Space groups are those of the pure oxides. Each phase was tested for a plateau by relaxing its atoms further, towards 0.001 eV/Å, and then its cell if they moved, and any fall of over 0.5 meV per formula unit was kept. The cations are in one fixed quasi-random arrangement. Coordinations are Hoppe's effective ones, with their weighted bond lengths. PET-MAD tried each compensating vacancy or guest anion on each site in turn, separately in each stress-free phase. With several such vacancies that reaches only a few of their arrangements, so a phase's lowest one may lie several to tens of meV per formula unit under the one that is given. The search for the tetragonal phase leans against forms in which Hf and Zr lose their eighth bond, and of two searches for a sevenfold phase, one that keeps it whole is preferred to one that half collapses. Two cells' levels are lined up by the mean electrostatic potential at their O atoms. There is no vibrational, surface or interface energy.", "known_errors": ["The checks against measurements give mean differences, for r²SCAN+rVV10 unless another method is named. Our marks were set beforehand. A value's is in brackets, and changes between compositions or stresses have to be within 50% of their size, with 80% going the right way.", "The polar phase's lattice constants, against measured ones of HfO2 with Ce, Y or Zr and of ZrO2: 0.6% off on 16 values (mark 1%). This met our marks.", "The HSE06 gap, against a film of Hf0.5Zr0.5O2: 6% too high on 1 value (mark 10%). This met our marks.", "The tetragonal phase's energy over the monoclinic's at 0 K, against the heats of that change in hot HfO2 and ZrO2: 28% too high on 2 values (mark 30%); the change is 98% off. This missed our marks.", "Whether the dopants with which one lab found a high remanent polarisation (Y, La, Sr, Ba, Nd, Sm and Er) favour polar over monoclinic HfO2, at 6.25%, more than those with a low one (Al, Ga, In, Mg, Co and Ni): 42 of 42 pairs go the right way. This met our marks. The order within either group wasn't tested.", "Which way HfO2's phases move with more Y, Sr, Ba, Mg or Ce, against experiment: 5 of 6 go the right way. This met our marks. The wrong one is Mg's.", "Other dopants weren't checked, nor the effects of vacancies or strain.", "VASP's r²SCAN+rVV10 differs by 6% on 23 energies (of 36 meV per formula unit on average).", "In undoped crystals, on 33 energies (of 47 meV per formula unit on average), the differences from the RPA are 6% for r²SCAN+rVV10, 33% for r²SCAN, 13% for PBEsol, 35% for LDA and 50% for HSE06.", "A doped cell's stress-free phases are searched twice, the second time harder. So a lower form may remain.", "Another quasi-random arrangement of the dopants changed 84 energies between phases by 24% on average, and 28 meV per formula unit at most."], "doubts": ["Some of these results are doubtful; see the notes after them."], "energy_over_the_polar_phase_meV_per_formula_unit": {"monoclinic (P2₁/c)": {"r²SCAN+rVV10": -25.1, "r²SCAN": -40.8, "PBEsol": -41.7, "LDA": -29.4, "HSE06": -53.0, "methods_agree_on_the_sign": "yes"}, "antipolar orthorhombic (Pbca)": {"r²SCAN+rVV10": -17.9, "r²SCAN": -14.8, "PBEsol": -14.8, "LDA": -16.2, "HSE06": -11.9, "methods_agree_on_the_sign": "yes"}, "tetragonal (P4₂/nmc)": {"r²SCAN+rVV10": -20.3, "r²SCAN": -16.2, "PBEsol": -19.0, "LDA": -29.4, "HSE06": -18.0, "methods_agree_on_the_sign": "yes"}}, "lowest_of_these": {"r²SCAN+rVV10": "monoclinic", "r²SCAN": "monoclinic", "PBEsol": "monoclinic", "LDA": "monoclinic or tetragonal (within 2 meV)", "HSE06": "monoclinic"}, "r²SCAN+rVV10_over_the_polar_phase_in_two_other_quasi_random_arrangements_searched_once_meV_per_formula_unit": [{"monoclinic": -28.4, "antipolar": -37.1, "tetragonal": -11.1}, {"monoclinic": -28.6, "antipolar": -8.2, "tetragonal": -15.4}], "changes": {"from": "Hf0.5Zr0.5O2, stress-free", "the monoclinic (P2₁/c) phase's energy over the polar phase's, in meV per formula unit": {"r²SCAN+rVV10": 13.8, "r²SCAN": 14.9, "PBEsol": 14.7, "LDA": 14.8, "HSE06": 12.6, "methods_agree_on_the_sign": "yes"}, "the antipolar orthorhombic (Pbca) phase's energy over the polar phase's, in meV per formula unit": {"r²SCAN+rVV10": -1.1, "r²SCAN": -1.8, "PBEsol": -0.8, "LDA": -0.3, "HSE06": -1.4, "methods_agree_on_the_sign": "too close to tell"}, "the tetragonal (P4₂/nmc) phase's energy over the polar phase's, in meV per formula unit": {"r²SCAN+rVV10": -74.2, "r²SCAN": -72.6, "PBEsol": -69.5, "LDA": -68.6, "HSE06": -72.2, "methods_agree_on_the_sign": "yes"}, "the polar phase's gap, in eV": {"r²SCAN+rVV10": -0.63, "r²SCAN": -0.55, "PBEsol": -0.48, "LDA": -0.53, "HSE06": -0.63, "methods_agree_on_the_sign": "yes"}, "the polar phase's last filled and first empty levels, in eV": {"HSE06": [0.01, -0.62]}}, "phases": {"polar orthorhombic (Pca2₁)": {"search": "PET-MAD relaxed 171 starts, of which 167 kept this phase, and r²SCAN+rVV10 refined 18.", "r²SCAN+rVV10": {"a_b_c_A": [5.257, 5.045, 5.103], "volume_per_cation_site_A3": 33.84, "by_element": {"Ca": {"coordination": 5.9, "bond_A": 2.309, "bader_charge_e": 1.58}, "Hf": {"coordination": 6.6, "bond_A": 2.125, "bader_charge_e": 2.72}, "Zr": {"coordination": 6.5, "bond_A": 2.138, "bader_charge_e": 2.68}, "O": {"coordination": 3.4, "bond_A": 2.136, "bader_charge_e": -1.36}}, "mean_anion_shifts_from_fluorite_A": {"tetragonal_along_a": 0.335, "polar_along_c": 0.263, "antipolar_along_c": 0.261}, "rms_shift_from_the_pure_phase_A": 0.12}, "r²SCAN": {"a_b_c_A": [5.272, 5.056, 5.118]}, "PBEsol": {"a_b_c_A": [5.249, 5.039, 5.097]}, "LDA": {"a_b_c_A": [5.201, 5.002, 5.055]}, "gap_eV": {"r²SCAN+rVV10": 3.95, "r²SCAN": 4.03, "PBEsol": 3.55, "LDA": 3.52, "HSE06": 5.09}, "lowest_sites_found": [{"what": "anion vacancy", "bonded_sites": ["Ca", "Hf", "Zr"], "nearest_dopant_A": 2.0, "nearest_vacancy_A": 6.9}, {"what": "anion vacancy", "bonded_sites": ["Ca", "Hf", "Zr"], "nearest_dopant_A": 2.0, "nearest_vacancy_A": 6.9}]}, "monoclinic (P2₁/c)": {"search": "PET-MAD relaxed 171 starts, of which 171 kept this phase, and r²SCAN+rVV10 refined 18.", "r²SCAN+rVV10": {"a_b_c_A": [5.298, 5.128, 5.217], "angles_deg": [90.0, 90.0, 99.2], "volume_per_cation_site_A3": 34.97, "by_element": {"Ca": {"coordination": 5.8, "bond_A": 2.277, "bader_charge_e": 1.58}, "Hf": {"coordination": 6.6, "bond_A": 2.122, "bader_charge_e": 2.72}, "Zr": {"coordination": 6.5, "bond_A": 2.134, "bader_charge_e": 2.67}, "O": {"coordination": 3.4, "bond_A": 2.134, "bader_charge_e": -1.35}}}, "r²SCAN": {"a_b_c_A": [5.322, 5.148, 5.221], "angles_deg": [90.0, 90.0, 99.4]}, "PBEsol": {"a_b_c_A": [5.297, 5.128, 5.208], "angles_deg": [90.0, 90.0, 99.6]}, "LDA": {"a_b_c_A": [5.244, 5.083, 5.173], "angles_deg": [90.0, 90.0, 99.5]}, "gap_eV": {"r²SCAN+rVV10": 4.17, "r²SCAN": 4.24, "PBEsol": 3.73, "LDA": 3.68, "HSE06": 5.3}, "last_filled_and_first_empty_levels'_shifts_from_the_polar_phase_eV": {"HSE06": [0.0, 0.21]}, "lowest_sites_found": [{"what": "anion vacancy", "bonded_sites": ["Ca", "Hf", "Zr"], "nearest_dopant_A": 2.1, "nearest_vacancy_A": 7.5}, {"what": "anion vacancy", "bonded_sites": ["Ca", "Hf", "Zr"], "nearest_dopant_A": 2.1, "nearest_vacancy_A": 7.5}]}, "antipolar orthorhombic (Pbca)": {"search": "PET-MAD relaxed 171 starts, of which 169 kept this phase, and r²SCAN+rVV10 refined 10.", "r²SCAN+rVV10": {"a_b_c_A": [5.256, 5.012, 5.104], "volume_per_cation_site_A3": 33.62, "by_element": {"Ca": {"coordination": 5.8, "bond_A": 2.312, "bader_charge_e": 1.59}, "Hf": {"coordination": 6.6, "bond_A": 2.123, "bader_charge_e": 2.72}, "Zr": {"coordination": 6.6, "bond_A": 2.145, "bader_charge_e": 2.68}, "O": {"coordination": 3.4, "bond_A": 2.137, "bader_charge_e": -1.36}}}, "r²SCAN": {"a_b_c_A": [5.267, 5.027, 5.119]}, "PBEsol": {"a_b_c_A": [5.249, 5.007, 5.098]}, "LDA": {"a_b_c_A": [5.209, 4.967, 5.054]}, "gap_eV": {"r²SCAN+rVV10": 4.15, "r²SCAN": 4.22, "PBEsol": 3.71, "LDA": 3.67, "HSE06": 5.3}, "last_filled_and_first_empty_levels'_shifts_from_the_polar_phase_eV": {"HSE06": [-0.12, 0.09]}, "lowest_sites_found": [{"what": "anion vacancy", "bonded_sites": ["Ca", "Hf", "Zr"], "nearest_dopant_A": 2.0, "nearest_vacancy_A": 6.5}, {"what": "anion vacancy", "bonded_sites": ["Ca", "Hf", "Hf"], "nearest_dopant_A": 2.0, "nearest_vacancy_A": 6.5}]}, "tetragonal (P4₂/nmc)": {"search": "PET-MAD relaxed 171 starts, of which 166 kept this phase, and r²SCAN+rVV10 refined 17.", "r²SCAN+rVV10": {"a_b_c_A": [5.149, 5.105, 5.101], "volume_per_cation_site_A3": 33.52, "by_element": {"Ca": {"coordination": 6.7, "bond_A": 2.36, "bader_charge_e": 1.6}, "Hf": {"coordination": 6.6, "bond_A": 2.126, "bader_charge_e": 2.73}, "Zr": {"coordination": 6.8, "bond_A": 2.158, "bader_charge_e": 2.69}, "O": {"coordination": 3.5, "bond_A": 2.149, "bader_charge_e": -1.36}}, "rms_shift_from_the_pure_phase_A": 0.34, "share_of_Hf_and_Zr_with_eight_bonds_of_those_that_vacancies_allow": 0.49}, "r²SCAN": {"a_b_c_A": [5.165, 5.117, 5.114]}, "PBEsol": {"a_b_c_A": [5.139, 5.098, 5.094]}, "LDA": {"a_b_c_A": [5.09, 5.056, 5.051]}, "gap_eV": {"r²SCAN+rVV10": 4.45, "r²SCAN": 4.44, "PBEsol": 3.97, "LDA": 3.98, "HSE06": 5.6}, "last_filled_and_first_empty_levels'_shifts_from_the_polar_phase_eV": {"HSE06": [-0.02, 0.49]}, "lowest_sites_found": [{"what": "anion vacancy", "bonded_sites": ["Ca", "Hf", "Zr", "Zr"], "nearest_dopant_A": 2.1, "nearest_vacancy_A": 3.3}, {"what": "anion vacancy", "bonded_sites": ["Ca", "Hf", "Hf", "Zr"], "nearest_dopant_A": 2.1, "nearest_vacancy_A": 3.3}]}, "non-polar orthorhombic (Pbcn)": {"search": "PET-MAD relaxed 387 starts, of which 127 kept this phase, and r²SCAN+rVV10 refined 15.", "not_found": "In r²SCAN+rVV10 it relaxed to a structure nearer to the polar phase. It ended 0.29 Å rms from the pure polar phase, with 3 atoms over 0.7 Å from its sites, and 34% of the way to the tetragonal phase. That end lies at +30.3 meV per formula unit from the polar phase."}}, "r²SCAN+rVV10_structure_of_the_polar_phase": {"cell_A": [[10.513, 0.0, 0.0], [0.0, 10.09, 0.0], [0.0, 0.0, 10.207]], "fractional_positions": {"Ca": "0.0117 0.0062 0.0093; 0.2377 0.5100 0.2541", "Hf": "0.0175 0.0110 0.4959; 0.9815 0.2420 0.7499; 0.0197 0.5072 0.4976; 0.9878 0.7411 0.2525; 0.2654 0.2408 0.5027; 0.2681 0.7426 0.4971; 0.5010 0.2364 0.2615; 0.4850 0.2413 0.7504; 0.5083 0.5078 0.9977; 0.5138 0.5127 0.4976; 0.4812 0.7418 0.2495; 0.7357 0.0115 0.7489; 0.7664 0.2431 0.9995; 0.7690 0.2420 0.5013; 0.7475 0.7368 0.0100", "Zr": "0.9852 0.2459 0.2487; 0.0146 0.5139 0.0042; 0.9911 0.7339 0.7335; 0.2342 0.0131 0.2536; 0.2303 0.0054 0.7461; 0.2569 0.2333 0.9823; 0.2339 0.5063 0.7492; 0.2642 0.7434 0.9982; 0.5153 0.0108 0.0033; 0.5172 0.0072 0.5016; 0.4835 0.7421 0.7488; 0.7442 0.0094 0.2459; 0.7336 0.5086 0.2542; 0.7328 0.5082 0.7529; 0.7655 0.7444 0.5017", "O": "0.1436 0.1555 0.1296; 0.1183 0.1508 0.3769; 0.1311 0.1444 0.6226; 0.1204 0.1527 0.8664; 0.0618 0.4098 0.1731; 0.1781 0.4061 0.4470; 0.0632 0.4126 0.6845; 0.1864 0.4147 0.9385; 0.1210 0.6644 0.1175; 0.1156 0.6513 0.3797; 0.1358 0.6441 0.6218; 0.1120 0.6415 0.8691; 0.0716 0.9152 0.2098; 0.1895 0.9180 0.4412; 0.0629 0.9098 0.6765; 0.1771 0.8988 0.9147; 0.3879 0.1390 0.1255; 0.3724 0.1112 0.3750; 0.3862 0.1080 0.6248; 0.3667 0.0997 0.8733; 0.4235 0.3493 0.4163; 0.3163 0.3364 0.6828; 0.4278 0.3417 0.9265; 0.3868 0.6152 0.1192; 0.3755 0.6167 0.3795; 0.3827 0.6042 0.6248; 0.3636 0.6079 0.8729; 0.3262 0.8557 0.1695; 0.4325 0.8482 0.4229; 0.3196 0.8404 0.6748; 0.4380 0.8442 0.9257; 0.6376 0.1435 0.1278; 0.6242 0.1423 0.3786; 0.6349 0.1476 0.6274; 0.6134 0.1442 0.8782; 0.5451 0.4080 0.1762; 0.6741 0.4042 0.4261; 0.5656 0.4103 0.6794; 0.6805 0.4133 0.9312; 0.6285 0.6396 0.1298; 0.6168 0.6470 0.3770; 0.6341 0.6426 0.6270; 0.6110 0.6436 0.8783; 0.5777 0.9048 0.1740; 0.6859 0.9090 0.4253; 0.5709 0.9088 0.6767; 0.6951 0.9104 0.9272; 0.8794 0.1207 0.1294; 0.8694 0.1064 0.3773; 0.8842 0.1072 0.6231; 0.8602 0.1150 0.8696; 0.8087 0.3460 0.1772; 0.9266 0.3458 0.4267; 0.8145 0.3430 0.6762; 0.9261 0.3527 0.9218; 0.8751 0.6073 0.1262; 0.8655 0.6082 0.3751; 0.8843 0.6023 0.6246; 0.8660 0.6448 0.8786; 0.8344 0.8515 0.1548; 0.9319 0.8415 0.4320; 0.8210 0.8429 0.6839"}}, "notes_on_the_results": {"doubts": ["The cell that is listed as tetragonal is so only on average. It has distorted with the cell's own period, and only 49% of the Hf and Zr that could have eight bonds keep them. An undistorted tetragonal phase would lie higher."]}, "run_times": ["one phase's search with PET-MAD, and its r²SCAN+rVV10 relaxations in our DFT code, 15 runs (94 atoms): 898 to 2,939 s each on 4 vCPUs (AMD EPYC).", "one phase's search with PET-MAD, and its r²SCAN+rVV10 relaxations in our DFT code, 5 runs (94 atoms): 1,600 to 6,716 s each on 8 vCPUs (AMD EPYC).", "tighter r²SCAN+rVV10 relaxations of the phases in our DFT code, 12 runs (94 atoms): 67 to 196 s each on 8 vCPUs (Intel Xeon).", "r²SCAN+rVV10 single points in our DFT code, with a search for lower electronic states and Bader charges (94 atoms): 962 s on 16 vCPUs (AMD EPYC).", "the phases, bands and saddle relaxed again in r²SCAN, in our DFT code, with steps from PET-MAD (94 atoms): 2,121 s on 8 vCPUs (AMD EPYC).", "tighter r²SCAN relaxations of the phases in our DFT code (94 atoms): 490 s on 8 vCPUs (Intel Xeon).", "r²SCAN single points in our DFT code, with a search for lower electronic states (94 atoms): 473 s on 16 vCPUs (AMD EPYC).", "the phases, bands and saddle relaxed again in PBEsol, in our DFT code, with steps from PET-MAD (94 atoms): 1,608 s on 8 vCPUs (AMD EPYC).", "tighter PBEsol relaxations of the phases in our DFT code (94 atoms): 215 s on 8 vCPUs (Intel Xeon).", "PBEsol single points in our DFT code, with a search for lower electronic states (94 atoms): 110 s on 16 vCPUs (AMD EPYC).", "the phases, bands and saddle relaxed again in LDA, in our DFT code, with steps from PET-MAD (94 atoms): 1,763 s on 8 vCPUs (AMD EPYC).", "tighter LDA relaxations of the phases in our DFT code (94 atoms): 155 s on 8 vCPUs (Intel Xeon).", "LDA single points in our DFT code, with a search for lower electronic states (94 atoms): 90 s on 16 vCPUs (AMD EPYC).", "HSE06 single points in our DFT code, with a search for lower electronic states (94 atoms): 71 s on one H200.", "r²SCAN+rVV10 single points in our DFT code, with a search for lower electronic states, 2 runs (94 atoms): 143 to 146 s each on 8 vCPUs (AMD EPYC)."]}